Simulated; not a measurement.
{"formula": "Rb2AgVS4", "space_group": "Fddd", "property": "relaxed structure and ground state", "method": {"name": "r²SCAN", "program": "dft", "in_general": "The crystal is relaxed with density functional theory in a plane-wave PAW code, using r²SCAN, a meta-GGA functional, with spin. DFT starts from a learned potential's guess (PET-MAD or PET-OMat) where that lies near the starting structure, and from the starting structure too where the guess goes far. A few collinear magnetic orders are tried wherever a moment survives, and the relaxation keeps the starting symmetry unless such an order lowers it. All this is at 0 K, for perfectly ordered crystals, without zero-point energy, spin–orbit coupling, a Hubbard U or long-range dispersion forces."}, "structure": {"origin_choice": 2, "cell": {"a": 5.817, "b": 13.482, "c": 23.318}, "sites": [["Rb", "16g", 0.125, 0.125, 0.4448], ["Ag", "8a", 0.125, 0.125, 0.125], ["V", "8b", 0.125, 0.125, 0.625], ["S", "32h", 0.0784, 0.2787, 0.9298]], "relaxed_in": "r²SCAN", "starting_structure": "a measured one from the Crystallography Open Database", "before_relaxation": {"space_group": "Fddd", "origin_choice": 2, "cell": {"a": 5.82, "b": 13.359, "c": 23.184}, "sites": [["Rb", "16g", 0.125, 0.125, 0.4451], ["Ag", "8a", 0.125, 0.125, 0.125], ["V", "8b", 0.125, 0.125, 0.625], ["S", "32h", 0.0785, 0.2775, 0.9302]]}}, "values": {"volume_Å3_per_atom": 28.57, "density_g_per_cm3": 3.33, "formation_energy_eV_per_atom": -1.135, "cohesive_energy_eV_per_atom": 3.74, "band_gap_eV": 1.58, "least_direct_gap_eV": 1.7, "magnetic_order": "none"}, "measured": ["Measured at an unlisted temperature: a = 5.820 Å, b = 13.359 Å and c = 23.184 Å (Bensch and Dürichen, Chemische Berichte, 1996; COD 1509519). The relaxed volume is 1.4% larger. In the measured cell, the relaxed fractional coordinates put every atom within 0.02 Å of its measured place."], "notes_on_the_results": {"notes": ["Relaxed Rb₂AgVS₄: space group Fddd, 16 atoms in the primitive cell, 28.57 Å³ per atom, 3.33 g/cm³", "Neighbours: Rb has 8 S at 3.37 to 3.81 Å. Ag has 4 S at 2.51 Å and 2 V at 2.91 Å [AgS₄ tetrahedron, angles 93 to 119°]. V has 4 S at 2.17 Å and 2 Ag at 2.91 Å [VS₄ tetrahedron, angles 107 to 114°]. S has 1 V at 2.17 Å, 1 Ag at 2.51 Å (V–S–Ag 76°) and 4 Rb at 3.37 to 3.81 Å.", "Formation energy: −1.135 eV per atom, from bcc Rb (space group Im-3m), fcc Ag (space group Fm-3m), bcc V (space group Im-3m) and orthorhombic S₈ (space group Fddd).", "Magnetism: no moments survive from a start with parallel spins.", "Band gap (r²SCAN): 1.58 eV, indirect, from a point near k = (0.5, 0, 0) to Γ. The least direct gap is 1.70 eV, at a point near k = (0.48, 0, 0). Here k is in the reciprocal axes of the conventional cell."]}, "run_times": {"this_calculation": ["r²SCAN single point, 2 runs (16 atoms): 50 s (120 k-points) and 61 s (20 k-points, spin-polarised) on 4 vCPUs (Intel Xeon).", "r²SCAN relaxation (16 atoms, 20 k-points, 5 steps): 38 s on 4 vCPUs (Intel Xeon).", "r²SCAN single point with band energies (16 atoms, 20 k-points, bands at 64 k-points): 11 s on 16 vCPUs (AMD EPYC).", "r²SCAN single point with band energies (16 atoms, 20 k-points, bands at 14 k-points): 21 s on 4 vCPUs (Intel Xeon).", "Together these used 14 vCPU-minutes."]}}